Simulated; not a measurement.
{"title": "The residual resistivity of TiSi2 (C54) with H between the sites, 6.2 for each 100 of all its sites", "composition, at.%": {"Ti": 31.4, "Si": 62.8, "H": 5.8}, "the perfect crystal": "TiSi2 (C54), Fddd (70)", "series": ["The residual resistivity of TiSi2 (C54) with H between the sites", "The residual resistivity of TiSi2 (C54) with defects, about 6 for each 100 of all the crystal's sites", "The residual resistivity of conductors with H between the sites, about 6 for each 100 of all the crystal's sites"], "method": "The Kubo–Greenwood formula, summed by our own script on the levels and velocities of plane-wave PAW DFT in VASP 6.6.1, in r²SCAN, PBEsol and LDA, all on structures that PBEsol relaxed at 400 eV on 2×2×2 k-points. Each method has one self-consistent run on each cell, on 8 other inequivalent k-points, at 400 eV, with a Gaussian smearing of 0.1 eV and the PBE PAW datasets H, Si and Ti_pv. The runs have no spin, and no moments were tried. A periodic cell conducts perfectly by itself, so each one's conductivity, as a mean over directions, was summed with an added scattering rate η of 0.1 to 0.5 eV (a Lorentzian's half width), and fitted to 1/(ρ + aη) + cη. The result is the cells' mean ρ, and the extrapolation is our own. The atoms are at rest, so it leaves out phonons, as well as grain boundaries, surfaces, spin–orbit coupling and localisation beyond the cell.", "structures found by": "Three supercells of different shapes each had 70 Ti and 140 Si sites. In each, 13 H atoms were put at random, but at least 2.1 Å apart, on images of one place. That place is the lowest that the learned potential PET-MAD found for a lone one, by relaxing it from 8 holes and points between neighbours. Each cell was shaken and relaxed on PET-MAD, and PBEsol then relaxed its atoms and its cell. The disorder is frozen in, and wasn't annealed. We didn't calculate whether the crystal would hold so much, or would hold it in this form, so a real film may instead have other defects, clusters or a second phase.", "our tests": "We compared about 680 of our results with about 3 defects for each 100 sites, in PBEsol, with the dilute limit by another method and program, which they needn't match exactly. In hosts with ample carriers, about 530 defects with no spin gave a median of 0.99 times that limit, with four fifths between 0.78 and 1.22 times, and all between 0.3 and 2.5. Another 70 weak scatterers, whose limit is under 5 µΩ·cm, gave 0.8 to 2.3 times, and 34 that were run with spin 0.2 to 1.9. In semimetals and other hosts with few carriers, 46 gave 0.1 to 3.3 times. That leaves out the cases that we call unresolved and ten whose guests lay in another place, and no larger amount was compared. The functionals share these errors, so their spread is no bound on them.", "lab check": "This method narrowly passed its lab check on crystals. r²SCAN (or PBEsol, for three with moments) was off by a factor of 1.32 on average, where our limit for passing is 1.35, against the measured residual resistivities of 21 crystals with 2 to 26% of vacancies or solutes. It gave 0.6 to 1.3 times the measured value, but 3.5 times for one nitride whose perfect crystal is unstable. It put in the right order all ten pairs that differ only in amount, and whose measured values differ by over 20%. None had interstitials or exchanged atoms, and none was of NiAl, TiN, Ru, Mo, Rh or Ir.", "doubts": ["The perfect crystal should give zero, but gives 1.1 µΩ·cm in r²SCAN, 1.4 µΩ·cm in PBEsol and 1.4 µΩ·cm in LDA, as the fit can take low transitions between a crystal's own bands for scattering. This value may be too high by about as much.", "Some of these results are doubtful; see the notes after them."], "the methods' range, as % of their mean": 2, "each element's rough share of the states at the Fermi level within the atoms' spheres, in r²SCAN, %": {"Ti": 83, "Si": 17, "H": 0}, "the first cell": {"vectors, Å": [[-4.778, -12.329, 4.262], [4.771, 4.118, 12.803], [-11.922, 8.214, 4.272]], "atoms, Å": [["H", -3.76, -3.56, 11.68], ["H", 1.02, 3.58, 13.9], ["H", 1.35, 0.52, 5.42], ["H", -1.37, 7.66, 13.86], ["H", -2.22, -5.62, 5.31], ["H", -5.81, -3.6, 13.95], ["H", -5.78, 0.57, 18.13], ["H", -1.02, -4.63, 11.68], ["H", -10.9, 7.69, 5.4], ["H", 0.16, -2.57, 16.04], ["H", -10.56, 0.53, 9.63], ["H", -9.35, 5.59, 7.46], ["H", -3.77, -8.74, 9.63], ["Si", -15.48, -3.22, 10.75], ["Si", -3.6, -8.89, 6.42], ["Si", -14.18, -2.69, 12.83], ["Si", -2.35, -5.42, 8.48], ["Si", -3.61, -3.36, 6.39], ["Si", -3.59, -0.7, 6.41], ["Si", -2.42, -2.77, 8.51], ["Si", -2.41, 2.76, 8.54], ["Si", -1.22, 0.71, 6.43], ["Si", -1.23, 3.4, 6.44], ["Si", 0.0, 1.34, 8.53], ["Si", -4.78, -5.51, 12.81], ["Si", -3.57, -7.4, 10.75], ["Si", -3.59, -4.93, 10.57], ["Si", -2.37, -6.91, 12.85], ["Si", -2.37, -1.29, 12.81], ["Si", -1.18, -3.2, 10.61], ["Si", -1.2, -0.64, 10.68], ["Si", 0.02, -2.73, 12.84], ["Si", -0.08, 2.69, 12.78], ["Si", 1.19, 0.71, 10.67], ["Si", 1.19, 3.39, 10.69], ["Si", 2.38, 1.31, 12.79], ["Si", -2.39, -5.43, 17.05], ["Si", -1.2, -7.52, 14.95], ["Si", -1.21, -4.85, 14.91], ["Si", -4.8, -10.97, 4.25], ["Si", -4.82, -5.26, 4.31], ["Si", 1.25, -3.47, 14.88], ["Si", 1.21, -0.69, 14.91], ["Si", -2.38, -7.04, 4.22], ["Si", -2.4, -1.34, 4.28], ["Si", -1.2, -3.4, 2.13], ["Si", -1.2, -0.74, 2.17], ["Si", -11.95, 5.44, 8.55], ["Si", -4.89, -9.62, 8.51], ["Si", -5.96, 0.71, 6.4], ["Si", -5.92, 3.37, 6.39], ["Si", -4.78, 1.34, 8.54], ["Si", -9.54, -5.45, 12.8], ["Si", -3.56, 4.82, 6.42], ["Si", -8.35, -4.82, 10.68], ["Si", -2.38, 5.44, 8.54], ["Si", -7.19, -1.3, 12.81], ["Si", -6.0, -3.38, 10.67], ["Si", -5.98, -0.69, 10.67], ["Si", -4.8, -2.59, 12.79], ["Si", -4.78, 2.77, 12.8], ["Si", -3.6, 0.74, 10.66], ["Si", -3.59, 3.4, 10.68], ["Si", -2.41, 1.34, 12.79], ["Si", -2.53, 6.78, 12.82], ["Si", -1.2, 4.77, 10.66], ["Si", -6.01, -4.99, 15.02], ["Si", -0.01, 5.46, 12.78], ["Si", -4.75, -1.36, 17.05], ["Si", -3.56, -3.37, 14.93], ["Si", -3.58, -0.68, 14.94], ["Si", -2.41, -2.76, 17.08], ["Si", -7.14, -1.31, 4.27], ["Si", -1.2, 0.73, 14.93], ["Si", -1.21, 3.4, 14.95], ["Si", -4.79, -2.71, 4.25], ["Si", -4.75, 2.77, 4.26], ["Si", -3.56, 0.87, 2.19], ["Si", -8.32, -8.89, 6.4], ["Si", -2.38, 1.32, 4.29], ["Si", -7.17, -5.44, 8.55], ["Si", -5.97, -7.49, 6.39], ["Si", -6.01, -4.82, 6.43], ["Si", -4.8, -6.83, 8.51], ["Si", -4.79, -1.33, 8.54], ["Si", -8.23, 4.72, 6.38], ["Si", -13.07, -4.79, 10.67], ["Si", -7.12, 5.45, 8.56], ["Si", -11.92, -1.3, 12.84], ["Si", -10.73, -3.44, 10.68], ["Si", -10.74, -0.88, 10.72], ["Si", -9.55, -2.77, 12.81], ["Si", -9.52, 2.76, 12.79], ["Si", -8.32, 0.73, 10.69], ["Si", -8.33, 3.4, 10.66], ["Si", -7.15, 1.35, 12.82], ["Si", -7.16, 6.87, 12.81], ["Si", -5.96, 4.82, 10.67], ["Si", -5.96, 7.5, 10.68], ["Si", -4.81, 5.43, 12.8], ["Si", -9.55, -1.35, 17.09], ["Si", -8.39, -3.39, 14.94], ["Si", -8.36, -0.71, 14.94], ["Si", -7.19, -2.75, 17.04], ["Si", -7.16, 2.79, 17.06], ["Si", -5.96, 0.74, 14.96], ["Si", -5.97, 3.41, 14.93], ["Si", -4.67, 1.45, 17.04], ["Si", -9.55, 2.74, 4.27], ["Si", -3.59, 4.82, 14.94], ["Si", -3.62, 7.51, 14.97], ["Si", -7.15, 1.34, 4.26], ["Si", -11.94, -5.47, 8.56], ["Si", -10.71, -7.41, 6.45], ["Si", -10.76, -4.92, 6.47], ["Si", -9.52, -6.88, 8.57], ["Si", -9.51, -1.38, 8.51], ["Si", -8.32, -3.38, 6.42], ["Si", -8.34, -0.7, 6.4], ["Si", -7.16, -2.76, 8.54], ["Si", -7.12, 2.78, 8.53], ["Si", -13.12, 0.69, 10.71], ["Si", -1.11, -4.72, 6.41], ["Si", -11.91, 1.35, 12.82], ["Si", -0.04, -1.32, 8.58], ["Si", -10.7, 4.8, 10.67], ["Si", -10.76, 7.33, 10.76], ["Si", -9.53, 5.44, 12.82], ["Si", 2.38, 2.77, 8.54], ["Si", -8.3, 8.93, 10.73], ["Si", -13.09, -0.72, 14.97], ["Si", -7.14, 9.56, 12.83], ["Si", 0.09, -5.53, 12.81], ["Si", -10.73, 0.71, 14.95], ["Si", -10.7, 3.39, 14.91], ["Si", -9.52, 1.32, 17.08], ["Si", -9.52, 6.87, 17.07], ["Si", -8.34, 4.83, 14.94], ["Si", -8.34, 7.5, 14.94], ["Si", -7.16, 5.45, 17.08], ["Si", -7.22, 10.91, 17.05], ["Si", -5.96, 8.93, 14.95], ["Si", -10.74, -0.73, 19.23], ["Si", -9.51, 5.41, 4.29], ["Si", -14.31, -1.39, 8.55], ["Si", -8.37, 0.71, 19.22], ["Si", -13.1, -0.74, 6.39], ["Si", -11.92, -2.79, 8.53], ["Si", -11.92, 2.78, 8.51], ["Si", -10.73, 0.72, 6.42], ["Si", -10.74, 3.37, 6.39], ["Si", -9.45, 1.41, 8.51], ["Si", -9.53, 7.0, 8.57], ["Ti", -1.21, -6.16, 10.67], ["Ti", -2.39, -8.2, 8.57], ["Ti", -1.21, 2.06, 10.65], ["Ti", -2.4, 0.0, 8.54], ["Ti", -3.59, -6.15, 14.94], ["Ti", 0.01, 4.1, 8.55], ["Ti", -1.21, -2.04, 14.96], ["Ti", -2.39, -4.1, 12.76], ["Ti", -3.58, -2.06, 2.13], ["Ti", 0.0, 0.01, 12.81], ["Ti", -5.97, -10.29, 6.38], ["Ti", 2.39, 4.12, 12.83], ["Ti", -3.59, -6.16, 6.37], ["Ti", -4.77, -8.22, 4.25], ["Ti", -1.2, -2.04, 6.41], ["Ti", -2.4, -4.11, 4.27], ["Ti", 1.19, 2.07, 6.4], ["Ti", 0.01, -0.01, 4.3], ["Ti", -3.59, 6.16, 10.66], ["Ti", -4.77, 4.11, 8.54], ["Ti", -5.98, -2.04, 14.94], ["Ti", -7.15, -4.11, 12.83], ["Ti", -3.57, 2.08, 14.92], ["Ti", -4.78, 0.02, 12.81], ["Ti", -1.18, 6.16, 14.93], ["Ti", -2.38, 4.11, 12.81], ["Ti", -8.37, -6.15, 6.41], ["Ti", -4.77, -4.1, 17.07], ["Ti", -5.97, -2.05, 6.41], ["Ti", -7.16, -4.1, 4.27], ["Ti", -3.57, 2.05, 6.41], ["Ti", -4.77, 0.01, 4.27], ["Ti", -5.95, -6.16, 10.67], ["Ti", -7.14, -8.21, 8.54], ["Ti", -3.57, -2.03, 10.66], ["Ti", -4.78, -4.09, 8.53], ["Ti", -10.74, -2.06, 14.95], ["Ti", -11.94, -4.12, 12.82], ["Ti", -8.35, 2.06, 14.94], ["Ti", -9.55, 0.0, 12.81], ["Ti", -5.96, 6.17, 14.94], ["Ti", -7.16, 4.11, 12.8], ["Ti", -8.34, -2.06, 19.21], ["Ti", -4.77, 8.21, 12.82], ["Ti", -10.74, -2.05, 6.39], ["Ti", -7.16, 0.0, 17.09], ["Ti", -8.33, 2.06, 6.39], ["Ti", -4.78, 4.12, 17.07], ["Ti", -5.96, 6.16, 6.42], ["Ti", -7.13, 4.09, 4.25], ["Ti", -8.36, -2.04, 10.67], ["Ti", -9.54, -4.12, 8.54], ["Ti", -5.97, 2.06, 10.67], ["Ti", -7.17, 0.01, 8.53], ["Ti", 1.18, -2.06, 10.68], ["Ti", -11.92, 4.12, 12.82], ["Ti", -8.36, 10.26, 14.93], ["Ti", -9.54, 8.21, 12.82], ["Ti", -10.73, 2.04, 19.22], ["Ti", -11.92, -0.01, 17.09], ["Ti", -13.13, 2.04, 6.41], ["Ti", -9.54, 4.09, 17.05], ["Ti", -10.74, 6.16, 6.42], ["Ti", -7.15, 8.22, 17.07], ["Ti", -13.11, -2.05, 10.67], ["Ti", -14.32, -4.12, 8.57], ["Ti", -10.74, 2.06, 10.66], ["Ti", -11.94, -0.01, 8.56], ["Ti", -8.36, 6.17, 10.68], ["Ti", -9.54, 4.1, 8.52]]}, "notes_on_the_results": {"doubts": ["In r²SCAN, PBEsol and LDA a higher range of η moves the value by over 20%."]}, "run_times": ["relaxations with the learned potential PET-MAD, and not DFT, 5 runs (55 to 223 atoms): 32 to 110 s each on 4 vCPUs (AMD EPYC, Intel Xeon).", "PBEsol relaxation, in VASP, 7 runs (210 to 223 atoms): 601 to 5,510 s each on 32 vCPUs (AMD EPYC, Intel Xeon).", "r²SCAN single point with optical matrix elements, in VASP, 6 runs (210 to 223 atoms): 2,106 to 3,220 s each on 32 vCPUs (AMD EPYC).", "PBEsol single point with optical matrix elements, in VASP, 6 runs (210 to 223 atoms): 1,251 to 2,341 s each on 32 vCPUs (AMD EPYC).", "LDA single point with optical matrix elements, in VASP, 6 runs (210 to 223 atoms): 875 to 1,959 s each on 32 vCPUs (AMD EPYC, Intel Xeon)."]}